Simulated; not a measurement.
{"formula": "Ba2IrPt3Ge4", "space_group": "P-4m2", "property": "magnetic ground state among collinear orders", "method": {"name": "r²SCAN", "program": "dft", "known_error": "On metals with no moment on V to Ni or in an f shell in our tests, it told rightly whether a magnet has a net moment or is an antiferromagnet in 4 of 7, gave moments to 7 of 18 that have no magnetic order, and made weak magnets' moments several times too large. Its competing phases and elements may have used any of our builds. Put on one zero, their energies agreed within 0.13 meV per atom in nine of ten, but about one magnetic run in fifty ended in another state."}, "notes": ["The moments are spins alone, and a site's is that within a sphere whose radius is about 0.4 of its atom's shortest bond.", "The values with spin–orbit coupling rest on a further run, with no atom moved and the spins started along c. All the others leave it out."], "caution": "Some of these results are doubtful; see the notes after them.", "structure": {"cell": {"a": 4.415, "c": 10.602}, "sites": [["Ba", "2g", 0, 0.5, 0.2549], ["Ir", "1a", 0, 0, 0], ["Pt", "1b", 0.5, 0.5, 0], ["Pt", "2g", 0, 0.5, 0.6188], ["Ge", "1c", 0.5, 0.5, 0.5], ["Ge", "1d", 0, 0, 0.5], ["Ge", "2g", 0, 0.5, 0.8795]], "relaxed_in": "r²SCAN", "starting_structure": "a calculated one from the Alexandria database"}, "values": {"magnetic_order": "antiferromagnetic", "kind_of_order_is_decided_in_this_method": false, "net_moment_μB_per_formula_unit": 0.0, "site_moments_μB": {"Ir": [0.16, -0.16]}, "with_spin_orbit": {"sizes_of_spin_moments_μB": {"Ir": 0.16}}, "without_it_on_the_same_k_points": {"sizes_of_spin_moments_μB": {"Ir": 0.23}}, "list_of_orders": [{"order": "the ground state's order (spins opposed in all of the Ir–Ir pairs at 4.42 Å and all at 10.60 Å)", "energy_meV_per_magnetic_atom": -22}, {"order": "parallel spins (0.1 μB on Ir)", "energy_meV_per_magnetic_atom": 0}, {"order": "spins opposed in all of the Ir–Ir pairs at 4.42 Å and none at 10.60 Å", "energy_meV_per_magnetic_atom": 6.2}, {"order": "no moments", "energy_meV_per_magnetic_atom": 7.6}]}, "ground_state": {"method": "r²SCAN", "program": "dft", "energy_above_hull_meV_per_atom": 71}, "notes_on_the_results": {"notes": ["By their coarse meshes of k-points, the list's energies can be several meV off.", "In a separate calculation of its elastic constants at 0 K, a strain lowered the structure's energy, so it came out mechanically unstable. These values are for it undistorted.", "The magnetic order is undecided, since the lowest states are too close to rank with confidence. The values are for one of them. Spins are opposed in all of the Ir–Ir pairs at 4.42 Å and in none at 6.24 Å. The spins form alternating (111) layers, 3.0 Å apart. Only some starts reach its moments, and DFT often gives such a metal moments that the real one lacks, so this one's may not be real.", "This is the lowest state found from seven collinear starts. The list's distances and energies, per Ir, are from rougher runs with fewer k-points, on the structure relaxed from parallel spins. With the full k-points, and relaxed only where that promised a gain, this state lies 1.9 meV per Ir below parallel spins. Relaxing this order promised next to no gain, so its structure is the one to which the parallel start relaxed.", "The list's differences are far larger than the final runs', so its states probably have other fillings of the orbitals, and those differences aren't couplings of the spins."]}}